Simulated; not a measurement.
{"formula": "SrYbSi4N7", "space_group": "P6_3mc", "property": "orbital make-up of the electronic states", "method": {"name": "r²SCAN, with Löwdin's projections of the states", "program": "our DFT code", "known_error": "In our tests on 61 crystals, our DFT code and VASP agreed within 0.05 eV on a centre and 1 point on a share nine times in ten, but another choice of orbitals often changes a share by 10 to 60% of itself, and typically moves a centre by 0.1 eV, or by 0.3 for an early metal's d and 0.7 for a metal's p."}, "notes": ["Our DFT code projects the states on free atoms' orbitals, made orthogonal by Löwdin's method, and our own script averages over energy, so counts and shares are approximate.", "A shell's centre is the mean energy of the middle 80% of its filled states, over all its element's atoms, and its marks are the means around their 10% and 90% points. Its count includes its share of the bonds, so a formally empty shell has one too.", "What a shell has below the lowest energy that is counted, as in the 2s bands of N, O and F, is left out, so its count can be short.", "Energies are from the valence-band top, and states are counted down to −12 eV. A shell may have gaps between its marks, so its centre is a mean and needn't be a level. Weight in a distant band can pull a mark far out, and the centre too.", "The shares of the highest filled and the lowest empty state are means over any states that are degenerate with them. Those within 0.3 eV can differ, since a flatter band nearby can outweigh that state.", "The rest of the states lies in shells that aren't named, such as most elements' outer s, or in no orbital, as between the atoms. Most metals' empty p shells aren't projected on, so their neighbours' counts and shares take in part of that weight.", "The empty d shell of Sr is projected on for the shares, and not for the counts.", "The d shells of Sr and Yb are wide enough to take in part of the neighbours' states, so their weight in the filled states can be too high.", "These states are calculated without spin–orbit coupling, which would split Yb 4f.", "The remaining notes are on the crystal's structure and ground state.", "r²SCAN binds trivalent Yb too weakly, by about 0.6 eV for each Yb atom beyond its usual error, and divalent YbCl₂ by 0.4, in our tests against measurement. It also puts Yb's filled 4f levels too high, which narrows the gap of a compound of divalent Yb or closes it.", "Beside the open 4f shell of trivalent Ce, Eu or Yb, the gap in r²SCAN usually opens at the 4f levels, and was 4 to 8 times too narrow in our tests on five oxides.", "r²SCAN can choose the wrong magnetic order, or give one to a crystal that really has none."], "caution": "The crystal's structure or ground state is in some doubt; see the notes after the results.", "structure": {"cell": {"a": 5.981, "c": 9.756}, "sites": [["Sr", "2b", "1/3", "2/3", 0], ["Yb", "2b", "1/3", "2/3", 0.3707], ["Si", "2a", 0, 0, 0.4464], ["Si", "6c", 0.1737, 0.8263, 0.6804], ["N", "2a", 0, 0, 0.2556], ["N", "6c", 0.154, 0.846, 0.5065], ["N", "6c", 0.4893, 0.5107, 0.7337]], "relaxed_in": "r²SCAN", "starting_structure": "a calculated one from the Materials Project"}, "values": {"filled_shells": {"Yb 5d": {"electrons_per_atom": 1.4, "centre_eV": -3.3, "lower_mark_eV": -6.7, "upper_mark_eV": -1.2}, "Yb 4f": {"electrons_per_atom": 13.1, "centre_eV": -1.64, "lower_mark_eV": -2.7, "upper_mark_eV": -0.6}, "Si 3p": {"electrons_per_atom": 1.1, "centre_eV": -5.09, "lower_mark_eV": -7.7, "upper_mark_eV": -2.8}, "N 2p": {"electrons_per_atom": 4.5, "centre_eV": -3.45, "lower_mark_eV": -7.1, "upper_mark_eV": -0.9}}, "shares_within_0.3_eV_of_the_valence_band_top_percent": {"N 2p": 83, "Yb 4f": 10, "Sr 4d": 2, "Si 3p": 1, "Yb 5d": 1, "the rest": 3}, "shares_within_0.3_eV_of_the_conduction_band_bottom_percent": {"Yb 4f": 89, "N 2p": 8, "Si 3p": 1, "the rest": 1}, "shares_of_the_highest_filled_state_percent": {"N 2p": 85, "Yb 4f": 10, "Si 3p": 1, "Yb 5d": 1, "Sr 4d": 1, "the rest": 2}, "shares_of_the_lowest_empty_state_percent": {"Yb 4f": 97, "N 2p": 1, "Si 3p": 1, "the rest": 1}, "other_spins_edge_below_the_valence_band_top_eV": 0.03, "other_spins_edge_above_the_conduction_band_bottom_eV": 3.07, "top_and_bottom_have_opposite_spins": false}, "ground_state": {"method": "r²SCAN", "program": "our DFT code", "energy_above_hull_meV_per_atom": 0, "magnetic_order": "ferromagnetic", "kind_of_order_is_decided_in_this_method": false}, "notes_on_the_results": {"notes": ["The remaining notes are on the crystal's structure and ground state.", "The magnetic order is undecided, since the lowest states are too close to rank with confidence.", "The gap depends on the order: in r²SCAN and on the same k-points, another state, with opposed spins and no net moment, has a gap that is 0.11 eV wider."]}, "run_times": {"this_property": ["Our DFT code, r²SCAN single point with density of states, 2 runs (26 atoms, 108 k-points, 726-point k-mesh for the density of states, spin-polarised): 2.9 to 3.7 min each on 16 vCPUs (AMD EPYC).", "Of these, the runs added for the analysis of the shells (methods run: r²SCAN) used 47 vCPU-minutes.", "Of these, the runs added for the analysis of the band edges (methods run: r²SCAN) used 59 vCPU-minutes.", "A calculation may also rest on runs that weren't added for it."]}}